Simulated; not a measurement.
{"formula": "BaAuGa2", "space_group": "R-3m", "property": "orbital make-up of the electronic states", "method": {"name": "r²SCAN, with Löwdin's projections of the states", "program": "our DFT code", "known_error": "In our tests on 61 crystals, our DFT code and VASP agreed within 0.05 eV on a centre and 1 point on a share nine times in ten, but another choice of orbitals often changes a share by 10 to 60% of itself, and typically moves a centre by 0.1 eV, or by 0.3 for an early metal's d and 0.7 for a metal's p."}, "notes": ["Our DFT code projects the states on free atoms' orbitals, made orthogonal by Löwdin's method, and our own script averages over energy, so counts and shares are approximate.", "A shell's centre is the mean energy of the middle 80% of its filled states, over all its element's atoms, and its marks are the means around their 10% and 90% points. Its count includes its share of the bonds, so a formally empty shell has one too.", "Energies are from the Fermi level, and states are counted down to −12 eV, or −17 for Ba 5p, Ga 4s and Ga 4p. A shell may have gaps between its marks, so its centre is a mean and needn't be a level. Weight in a distant band can pull a mark far out, and the centre too.", "Densities of states are of both spins, and are converged to about 5%, except beside narrow peaks and in dips. Those at the Fermi level are averaged over about 0.1 eV, so beside a steep edge they take in its tail.", "The rest of the states lies in shells that aren't named, such as most elements' outer s, or in no orbital, as between the atoms. Most metals' empty p shells aren't projected on, so their neighbours' counts and shares take in part of that weight.", "The empty d shell of Ba is projected on for the shares, and not for the counts.", "The d shell of Ba is wide enough to take in part of the neighbours' states, so its weight at the Fermi level can be too high.", "These states are calculated without spin–orbit coupling, which would split Au 5d and Ba 5p."], "values": {"filled_shells": {"Ba 5p": {"electrons_per_atom": 5.9, "centre_eV": -13.73, "lower_mark_eV": -13.9, "upper_mark_eV": -13.3}, "Au 5d": {"electrons_per_atom": 9.5, "centre_eV": -5.02, "lower_mark_eV": -6.3, "upper_mark_eV": -4.0}, "Ga 4s": {"electrons_per_atom": 1.4, "centre_eV": -5.83, "lower_mark_eV": -9.0, "upper_mark_eV": -1.6}, "Ga 4p": {"electrons_per_atom": 2.5, "centre_eV": -2.61, "lower_mark_eV": -8.0, "upper_mark_eV": -0.3}}, "states_at_the_fermi_level_per_eV_per_atom": 0.68, "mean_states_per_eV_per_atom_in_ranges_from_the_fermi_level": {"−1.5 to 0 eV": 0.56, "−0.3 to 0 eV": 0.74, "0 to 0.3 eV": 0.54, "0 to 1.5 eV": 0.38}, "shares_at_the_fermi_level_percent": {"Ga 4p": 53, "Ba 5d": 29, "Au 5d": 5, "Ga 4s": 5, "the rest": 8}, "states_at_the_fermi_level_per_eV_per_atom_of_its_element": {"Ba 5d": 0.79, "Au 5d": 0.14, "Ga 4s": 0.07, "Ga 4p": 0.72}}, "structure": {"cell": {"a": 4.412, "c": 18.17}, "sites": [["Ba", "3a", 0, 0, 0], ["Au", "3b", 0, 0, 0.5], ["Ga", "6c", 0, 0, 0.2072]], "relaxed_in": "r²SCAN", "starting_structure": "a calculated one from the Alexandria database"}, "ground_state": {"method": "r²SCAN", "program": "our DFT code", "energy_above_hull_meV_per_atom": 98, "magnetic_order": "none"}, "notes_on_the_results": {"notes": ["Within 1.5 eV of the Fermi level the density of states, per eV and atom and averaged over about 0.1 eV, is highest (0.74) at −0.15 eV. It stays above half of that from −1.33 to +0.53 eV. Within 1.5 eV of the Fermi level it is lowest (0.16) at the lower end of that range."]}, "run_times": {"this_property": ["Our DFT code, r²SCAN single point with density of states, 2 runs (4 atoms, 10×10×10 k-mesh, 18×18×18 k-mesh for the density of states): 16 to 17 s each on 16 vCPUs (Intel Xeon).", "Of these, the runs added for the analysis of the shells (methods run: r²SCAN) used 4.5 vCPU-minutes.", "Of these, the runs added for the analysis of the Fermi level (methods run: r²SCAN) used 4.3 vCPU-minutes.", "A calculation may also rest on runs that weren't added for it."]}}